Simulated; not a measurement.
{"formula": "Pb5(PO4)3Cl", "space_group": "P6_3/m", "property": "relaxed structure and ground state", "method": {"name": "revPBE+D3", "program": "dft", "in_general": "The crystal is relaxed with density functional theory in a plane-wave PAW code, using revPBE+D3, with spin. That is revPBE, a GGA functional, with the D3(BJ) correction for dispersion forces. DFT starts from a learned potential's guess (PET-MAD or PET-OMat) where that lies near the starting structure, and from the starting structure too where the guess goes far. A few collinear magnetic orders are tried wherever a moment survives, and the relaxation keeps the starting symmetry unless such an order lowers it. All this is at 0 K, for perfectly ordered crystals, without zero-point energy, spin–orbit coupling or a Hubbard U.", "caveats": ["Spin–orbit coupling, which is left out, may narrow this gap. In our tests on 186 insulators with lead, pooled over methods from PBE and r²SCAN to hybrids and G₀W₀, it took 0.3 eV off the gap in the median, and up to 1.4."]}, "values": {"volume_Å3_per_atom": 15.3, "density_g_per_cm3": 7.01, "formation_energy_eV_per_atom": -1.847, "band_gap_eV": 3.45, "least_direct_gap_eV": 3.67, "magnetic_order": "none"}, "structure": {"cell": {"a": 10.058, "c": 7.335}, "sites": [["Pb", "4f", "1/3", "2/3", 0.003], ["Pb", "6h", 0.2527, 0.0049, 0.25], ["P", "6h", 0.4081, 0.3762, 0.25], ["O", "6h", 0.1451, 0.6625, 0.25], ["O", "6h", 0.5259, 0.115, 0.25], ["O", "12i", 0.0895, 0.36, 0.5784], ["Cl", "2b", 0, 0, 0]], "relaxed_in": "revPBE+D3", "starting_structure": "a measured one from the Crystallography Open Database", "before_relaxation": {"space_group": "P6_3/m", "cell": {"a": 10.002, "c": 7.341}, "sites": [["Pb", "4f", "1/3", "2/3", 0.0048], ["Pb", "6h", 0.2547, 0.006, 0.25], ["P", "6h", 0.4104, 0.3785, 0.25], ["O", "6h", 0.1437, 0.6554, 0.25], ["O", "6h", 0.5248, 0.1154, 0.25], ["O", "12i", 0.0866, 0.3616, 0.5802], ["Cl", "2b", 0, 0, 0]]}}, "measured": ["Measured at an unlisted temperature: a = 10.002 Å and c = 7.341 Å (Mills et al., American Mineralogist 97, 415, 2012; COD 9016900). The relaxed volume is 1.0% larger. In the measured cell, the relaxed fractional coordinates put every atom within 0.07 Å of its measured place."], "notes_on_the_results": {"notes": ["Relaxed Pb₅(PO₄)₃Cl: space group P6_3/m, 42 atoms in the primitive cell, 15.30 Å³ per atom, 7.01 g/cm³", "Neighbours: Pb1 has 9 O (3 at 2.61, 3 at 2.68 and 3 at 2.88 Å). Pb2 has 5 O (1 at 2.39, 2 at 2.63 and 2 at 2.65 Å) and 2 Cl at 3.11 Å [1 more O at 3.05 Å]. P has 4 O (1 at 1.55, 2 at 1.56 and 1 at 1.58 Å). O1 has 1 P at 1.55 Å and 2 Pb at 2.61 Å. O2 and O3 have 1 P at 1.56 to 1.58 Å and 3 Pb at 2.39 to 2.88 Å. Cl has 6 Pb at 3.11 Å. The shortest Pb–P distance is 3.25 Å and Pb–Pb 3.62 Å.", "Formation energy: −1.847 eV per atom, from fcc Pb (space group Fm-3m), black P (space group Cmce; measured enthalpies usually start from red P or else from white P, which lies higher), O₂ molecules and Cl₂ molecules.", "Magnetism: no moments survive from a start with parallel spins.", "Band gap (revPBE+D3): 3.45 eV, indirect, from a point near k = (0, 0, 0.39) to Γ. The least direct gap is 3.67 eV, at a point near k = (0, 0, 0.11). Spin–orbit coupling, which is left out, may narrow this gap. In our tests on 186 insulators with lead, pooled over methods from PBE and r²SCAN to hybrids and G₀W₀, it took 0.3 eV off the gap in the median, and up to 1.4. Here k is in the reciprocal axes of the conventional cell."]}, "run_times": {"this_calculation": ["The learned potential PET-MAD, first guess at the structure, which DFT may not use (42 atoms): 20 s on 4 vCPUs (AMD EPYC).", "revPBE+D3 single point (42 atoms, 36 k-points, spin-polarised): 19 s on 16 vCPUs (Intel Xeon).", "revPBE+D3 relaxation, 2 runs (42 atoms): 8 s (80 k-points, 2 steps) and 21 s (36 k-points, 7 steps) on 16 vCPUs.", "revPBE+D3 single point with band energies, 2 runs (42 atoms, 3×3×3 k-mesh): 10 s (bands at 15 k-points) and 14 s (bands at 29 k-points) on 16 vCPUs.", "s-dftd3, D3 dispersion energies at several volumes (42 atoms): 1 s on 4 vCPUs (AMD EPYC).", "Together these used 21 vCPU-minutes."]}}